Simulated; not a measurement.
{"formula": "ZnAu2O4", "space_group": "I4_1/a", "property": "Seebeck coefficient against doping and temperature", "of": {"carriers": "holes"}, "method": {"name": "Boltzmann equation at a constant relaxation time, on r²SCAN's bands with spin–orbit coupling", "program": "The DFT code and BoltzTraP2 26.3.1", "known_error": "In our only tests with gaps over 1 eV in r²SCAN, on three oxides and TiCoSb, whose gaps reach 2.2 eV, it fell short of all 14 measured coefficients, typically by a third."}, "notes": ["BoltzTraP2 interpolated the bands from 469 k-points that symmetry leaves distinct, and misses further points near the edges by about 1 meV.", "Each mass is that of one parabolic band with as many holes and the same conductivity or Seebeck coefficient.", "While one sign of carrier conducts, the coefficient depends on how the relaxation time changes with energy, and not on its length. The second set of values has scattering in proportion to the density of states, which in doped crystals missed measurements by more, nearly always falling short, and sometimes had the wrong sign.", "Doping only moves the Fermi level in the static crystal's bands, which is crude at 10²¹ per cm³. Phonon drag and polarons are left out, and whether the crystal can be so doped or so heated isn't calculated.", "The remaining notes are on the crystal's structure and ground state.", "The gap of an oxide of Zn, Cd, In or tetravalent Sn in r²SCAN is often half the real one."], "caution": "Some of these results are doubtful; see the notes after them.", "structure": {"origin_choice": 2, "cell": {"a": 5.663, "c": 10.441}, "sites": [["Au", "8c", 0, 0, 0], ["Zn", "4b", 0, 0.25, 0.625], ["O", "16f", 0.1947, 0.0571, 0.8411]], "relaxed_in": "r²SCAN", "starting_structure": "a guess, made by putting other elements into a structure that a learned potential had relaxed, and scaling its cell"}, "values": {"net_doping_per_cm3": [1e+18, 1e+19, 1e+20, 1e+21], "seebeck_coefficient_microvolt_per_K": {"300 K": [707, 508, 311, 121], "600 K": [761, 563, 364, 165], "900 K": [788, 591, 392, 192]}, "seebeck_coefficient_with_scattering_by_density_of_states_microvolt_per_K": {"300 K": [674, 476, 281, 107], "600 K": [745, 547, 349, 154], "900 K": [773, 575, 377, 177]}, "seebeck_coefficient_by_axis_microvolt_per_K": {"a": {"300 K": [707, 508, 311, 121], "600 K": [761, 562, 364, 164], "900 K": [787, 590, 391, 191]}, "c": {"300 K": [722, 524, 327, 137], "600 K": [798, 600, 402, 209], "900 K": [822, 658, 460, 267]}}, "conductivity_over_relaxation_time_1e18_per_ohm_m_s": {"300 K": [0.034, 0.34, 3.3, 31], "600 K": [0.028, 0.28, 2.8, 26], "900 K": [0.023, 0.23, 2.3, 21]}, "conductivity_over_relaxation_time_by_axis_1e18_per_ohm_m_s": {"a": {"300 K": [0.05, 0.5, 5.0, 46], "600 K": [0.042, 0.41, 4.1, 38], "900 K": [0.034, 0.34, 3.3, 31]}, "c": {"300 K": [0.0011, 0.011, 0.11, 1.1], "600 K": [0.0011, 0.011, 0.11, 1.1], "900 K": [0.0011, 0.011, 0.11, 1.1]}}, "undoped_seebeck_coefficient_microvolt_per_K": {"900 K": 622}, "undoped_seebeck_coefficient_with_scattering_by_density_of_states_microvolt_per_K": {"900 K": 705}, "undoped_seebeck_coefficient_by_axis_microvolt_per_K": {"a": {"900 K": 803}, "c": {"900 K": -838}}, "undoped_conductivity_over_relaxation_time_1e18_per_ohm_m_s": {"900 K": 0.0013}, "undoped_conductivity_over_relaxation_time_by_axis_1e18_per_ohm_m_s": {"a": {"900 K": 0.0017}, "c": {"900 K": 0.00043}}, "undoped_carriers_of_each_sign_per_cm3": {"900 K": 4.6e+16}, "fermi_level_below_the_valence_band_top_eV": {"300 K": [-0.15, -0.09, -0.03, 0.05], "600 K": [-0.35, -0.23, -0.11, 0.02], "900 K": [-0.57, -0.4, -0.22, -0.02]}, "conductivity_mass_in_electron_masses": {"300 K": [0.84, 0.84, 0.84, 0.91], "600 K": [1.0, 1.0, 1.0, 1.1], "900 K": [1.2, 1.2, 1.2, 1.4]}, "seebeck_mass_in_electron_masses": {"300 K": [5.2, 5.2, 5.2, 4.6], "600 K": [4.0, 4.0, 3.9, 3.5], "900 K": [3.3, 3.3, 3.3, 3.0]}, "highest_power_factor_over_relaxation_time_1e10_W_per_m_K2_s": {"300 K": 50, "600 K": 71, "900 K": 77}, "doping_at_that_power_factor_per_cm3": {"300 K": 5e+20, "600 K": 8e+20, "900 K": 1e+21}, "seebeck_coefficient_at_that_power_factor_microvolt_per_K": {"300 K": 170, "600 K": 188, "900 K": 192}, "gap_of_these_bands_eV": 1.66}, "ground_state": {"method": "r²SCAN", "program": "dft", "energy_above_hull_meV_per_atom": 49, "magnetic_order": "none"}, "notes_on_the_results": {"notes": ["The bands have a gap of 1.66 eV, against a gap of 1.70 eV without spin–orbit coupling.", "Within 0.3 eV of their top, the valence bands have maxima at Γ (one valley), at the zone-boundary point k = (0.5, 0, 0.5) (2 valleys, 0.01 eV lower) and at Γ (one valley, 0.07 eV lower). Here k is in the reciprocal axes of the conventional cell. Valleys with a barrier of under 15 meV between them count as one.", "The undoped values hang on the gap, and the coefficient above all on the assumption that electrons and holes have the same relaxation time. At 900 K they hold only for a perfect crystal, since a real one's defects can outnumber so few carriers. At 900 K the coefficient can be tens of μV/K off, since the sums count no state over 18 kT from the Fermi level. At 300 and 600 K the gap is too wide for the sums to give them.", "The values without an axis are for grains of all orientations side by side. It can conduct under 5% as well along c as it does at best, so the coefficient there is of little use.", "The highest power factor is sought among the dopings of 10¹⁷ to 10²¹ per cm³ that give the coefficient the carriers' own sign, and leave the Fermi level within 0.5 eV of the gap. At 900 K it is still rising at one of those limits.", "The remaining notes are on the crystal's structure and ground state.", "The crystal lies 49 meV per atom above another structure of this formula, one from our own calculations in space group C2/m."]}, "run_times": {"this_property": ["r²SCAN+SOC single point with band energies, 4 runs (14 atoms, 4×4×4 k-mesh): from 18 s (bands at 39 k-points) to 59 s (bands at 202 k-points) on 16 vCPUs (Intel Xeon), summing to 2.4 min.", "BoltzTraP2, band interpolation and Boltzmann transport (14 atoms, 10 bands, 469 irreducible k-points): 6 s on 4 vCPUs (AMD EPYC).", "BoltzTraP2, band interpolation and search for valleys (14 atoms, 10 bands, 469 irreducible k-points): 3 s on 4 vCPUs (AMD EPYC).", "Together these used 39 vCPU-minutes."]}}